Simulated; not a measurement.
{"formula": "LuPd3", "space_group": "Pm-3m", "property": "relaxed structure and ground state", "method": {"name": "rev-vdW-DF2", "program": "VASP 6.6.1", "in_general": "The crystal is relaxed with density functional theory in VASP, a plane-wave PAW code, using rev-vdW-DF2, a nonlocal van der Waals functional, with spin. DFT starts from a learned potential's guess (PET-MAD or PET-OMat) where that lies near the starting structure, and from the starting structure too where the guess goes far. A few collinear magnetic orders are tried wherever a moment survives, and the relaxation keeps the starting symmetry unless such an order lowers it. All this is at 0 K, for perfectly ordered crystals, without zero-point energy, spin–orbit coupling or a Hubbard U. VASP gives the energies, forces and stresses, and our own optimiser moves the atoms and the cell, with the stress corrected for the finite cutoff."}, "values": {"volume_Å3_per_atom": 16.66, "density_g_per_cm3": 12.32, "formation_energy_eV_per_atom": -0.903, "band_gap_eV": 0.0, "magnetic_order": "none"}, "structure": {"cell": {"a": 4.054}, "sites": [["Lu", "1a", 0, 0, 0], ["Pd", "3c", 0, 0.5, 0.5]], "relaxed_in": "rev-vdW-DF2", "starting_structure": "a measured one from the Crystallography Open Database", "before_relaxation": {"space_group": "Pm-3m", "cell": {"a": 4.029}, "sites": [["Lu", "1a", 0, 0, 0], ["Pd", "3c", 0, 0.5, 0.5]]}}, "measured": ["Measured at an unlisted temperature: a = 4.029 Å (Erdmann and Keller, Journal of Solid State Chemistry 7, 40, 1973; COD 1523562). The relaxed volume is 1.9% larger."], "notes_on_the_results": {"notes": ["Relaxed LuPd₃: space group Pm-3m, 4 atoms in the primitive cell, 16.66 Å³ per atom, 12.32 g/cm³", "Neighbours: Lu has 12 Pd at 2.87 Å [cuboctahedron]. Pd has 4 Lu at 2.87 Å and 8 Pd at 2.87 Å [cuboctahedron].", "Formation energy: −0.903 eV per atom, from hcp Lu (space group P6_3/mmc) and fcc Pd (space group Fm-3m, ferromagnetic in rev-vdW-DF2, unlike the real metal).", "Magnetism: no moments. No lower state came from starting with parallel spins.", "Band gap (rev-vdW-DF2): none, so it is a metal. The density of states at the Fermi level, averaged over about 0.1 eV, is 0.60 per eV per atom."]}, "run_times": {"this_calculation": ["VASP, rev-vdW-DF2 single point, 3 runs (4 atoms, light settings): from 24 s (500 k-points) to 47 s (500 k-points, spin-polarised) on 16 vCPUs (AMD EPYC), summing to 1.9 min.", "The learned potential PET-OMat, finite-difference Hessian to precondition DFT's relaxation, 2 runs (4 atoms): 8 to 9 s each on 4 vCPUs (AMD EPYC).", "VASP, rev-vdW-DF2 relaxation, 2 runs (4 atoms, 3 steps): 76 s (500 k-points) and 2.0 min (13×13×13 k-mesh) on 16 vCPUs (AMD EPYC).", "VASP, rev-vdW-DF2 single point with band energies (4 atoms, 686 k-points, bands at 78 k-points): 59 s on 16 vCPUs (AMD EPYC).", "Together these used 1.7 vCPU-hours."]}}